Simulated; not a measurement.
{"formula": "KAg2CuCl6", "space_group": "P1", "property": "band gap", "method": {"name": "HSE06, without phonons or spin–orbit coupling", "program": "dft", "known_error": "In our tests HSE06 left no gap in two magnets that are measured to have one of about 1 eV or more."}, "notes": ["The calculation keeps the crystal's symmetry, so it could miss a gap that needs orbitals or charges to order, or atoms to pair.", "The remaining notes are on the crystal's structure and ground state.", "r²SCAN binds monovalent Cu in halides too weakly against divalent Cu and the metal, by 0.3 to 0.5 eV for each Cu atom in our tests against measurement. So it makes the real CuCl, CuBr and CuI unstable, and halides with less Cu too stable.", "Without a U, r²SCAN+rVV10 can turn an insulating oxide or halide with moments into a metal.", "r²SCAN+rVV10 can give a metal moments that are too large, or that the real one lacks, and can choose the wrong order."], "caution": "The crystal's structure or ground state is in some doubt; see the notes after the results.", "structure": {"cell": {"a": 6.732, "b": 6.552, "c": 6.836, "alpha": 60.61, "beta": 88.46, "gamma": 69.03}, "sites": [["K", "1a", 0, 0, 0], ["Ag", "1a", 0.3084, 0.4379, 0.7802], ["Ag", "1a", 0.7992, 0.4254, 0.331], ["Cu", "1a", 0.449, 0.0895, 0.3748], ["Cl", "1a", 0.0631, 0.4813, 0.0684], ["Cl", "1a", 0.2422, 0.9252, 0.614], ["Cl", "1a", 0.4546, 0.8833, 0.1866], ["Cl", "1a", 0.5787, 0.1948, 0.6119], ["Cl", "1a", 0.6069, 0.3295, 0.096], ["Cl", "1a", 0.9623, 0.552, 0.5475]], "relaxed_in": "r²SCAN+rVV10", "starting_structure": "a calculated one from the Alexandria database"}, "values": {"band_gap_eV": 0.0, "sizes_of_the_largest_moments_within_atomic_spheres_μB": {"Cu": 0.66}}, "ground_state": {"method": "r²SCAN+rVV10", "program": "dft", "energy_above_hull_meV_per_atom": 53, "band_gap_eV": 0.0, "magnetic_order": "ferromagnetic", "kind_of_order_is_decided_in_this_method": false}, "notes_on_the_results": {"notes": ["Neither spin has a gap at the Fermi level in HSE06.", "The remaining notes are on the crystal's structure and ground state.", "The magnetic order is undecided, since the lowest states are too close to rank with confidence."]}, "run_times": {"this_property": ["HSE06 single point with band energies, 2 runs (10 atoms, 4×4×4 k-mesh, bands at 6 k-points, spin-polarised): 46 s to 2.6 min each on 16 vCPUs.", "PBEsol+U single point, 2 runs (10 atoms, 12 k-points, spin-polarised): 6 s each on 4 vCPUs (AMD EPYC).", "PBEsol+U search for the lowest filling of the orbitals (10 atoms, 12 k-points, spin-polarised, light settings): 6 s on 4 vCPUs (AMD EPYC).", "Together these used 55 vCPU-minutes."]}}